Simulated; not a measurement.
{"formula": "Y2Cu3Al", "space_group": "P6_3/mmc", "property": "Bader charges", "method": {"name": "r²SCAN, with Bader's analysis of the density", "program": "our DFT code", "known_error": "In our tests on over 100 crystals, our DFT code's and VASP's mean charges of an element differed by 0.01 e in the median, and by about 0.3 e at most, in perchlorates, where our DFT code's match a calculation with all the electrons."}, "notes": ["A Bader charge is not an oxidation state: in a salt it's usually smaller, and in an alloy it also counts how the atoms share the space.", "Our own script averages the atoms' charges, and gives any maximum of the density on a bond between two like atoms of a non-metal or metalloid to those atoms.", "Electrons between the atoms, as in an electride, count as an atom's unless the density has a maximum there."], "structure": {"cell": {"a": 5.397, "c": 8.334}, "sites": [["Y", "4f", "1/3", "2/3", 0.0516], ["Cu", "6h", 0.8344, 0.6688, 0.25], ["Al", "2a", 0, 0, 0]], "relaxed_in": "r²SCAN", "starting_structure": "a calculated one from the Alexandria database"}, "values": {"mean_charges_e": {"Y": 1.48, "Cu": -1.06, "Al": 0.22}, "mean_basin_volumes_Å3": {"Y": 16.1, "Cu": 19.2, "Al": 15.3}}, "ground_state": {"method": "r²SCAN", "program": "our DFT code", "energy_above_hull_meV_per_atom": 40, "magnetic_order": "none"}, "run_times": {"this_property": ["Our DFT code, r²SCAN single point with Bader charges (12 atoms, 486 k-points): 40 s on 4 vCPUs (Intel Xeon)."]}}